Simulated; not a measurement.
{"series": "On amorphous HfF₄, one Hf atom takes 4 of an anionic ligand in exchange for the surface's halide", "what_changes": "the ligand", "about": "These values are gathered from the members' own records, and the series may have further members that aren't given here. A pair of members is compared in the methods that have both. The methods disagree on it if two put it in opposite orders, each by more than any stated margin, and it's otherwise too close to tell if one is within that margin. Signs are counted likewise. A percentage is null where the mean size is within the margin. Agreement between methods doesn't show that they're right.", "quantities": [{"quantity": "the energy to take up the last ligand from its acid, in eV", "methods_and_checks": ["A model of a step in thermal atomic layer etching. Materials and reagents are varied systematically, so this pair needn't be a known or workable etch. Each value is the energy of its equation's right side less the left, so a large positive one is a very unfavourable step. What isn't in square brackets is a gas. Each gas is the one written molecule, though some would condense or form dimers, as those of Al and Ga do strongly. Plane-wave PAW DFT, with no zero-point terms. Learned potentials proposed the structures, r²SCAN+rVV10 converged them, and any other method is a single point on those. RPBE has no dispersion term, so can put a state that dispersion binds, as it does a large adsorbed molecule, far too high. This sort missed our check against the temperatures at which chlorosilanes and TiCl₄ begin to etch fluoride powders, which tests only an order. Over 17 cases, the energy of an atom's whole removal from one flat face in r²SCAN+rVV10 put 28 of 38 like pairs (74%) in the measured order, where the mark was 75% and chance gives 50%. Those cases rest on seven slabs, and no other ligand or sort of surface was tested. With two or more ligands on the atom, one search alone can miss a far lower form. "], "members": [{"member": "Br", "note": "[Hf with 3 Br] + HBr → [Hf with 4 Br] + HF. By a learned potential, the surface with 4 Br on its Hf atom and 4 F fewer is metastable by about 0.7 eV. Its own record lists a doubt.", "r²SCAN+rVV10": 0.91, "HSE06-D3(BJ)": 0.72, "RPBE": 0.96, "ωB97M-V": 0.87}, {"member": "CH₃", "note": "[Hf with 3 CH₃] + CH₄ → [Hf with 4 CH₃] + HF. With 3 CH₃, a form with a ligand on a neighbouring atom may lie lower. With 4 CH₃, a form with a ligand on a neighbouring atom may lie lower. Its own record lists a doubt.", "r²SCAN+rVV10": 2.95, "HSE06-D3(BJ)": 2.84, "rev-vdW-DF2": 2.94, "RPBE": 3.37, "ωB97M-V": 2.9}, {"member": "Cl", "note": "[Hf with 3 Cl] + HCl → [Hf with 4 Cl] + HF. By a learned potential, the surface with 4 Cl on its Hf atom and 4 F fewer is metastable by about 0.6 eV. Its own record lists a doubt.", "HSE06-D3(BJ)": 0.69, "rev-vdW-DF2": 0.73, "RPBE": 0.88, "ωB97M-V": 0.78}, {"member": "C₂H₅", "note": "[Hf with 3 C₂H₅] + C₂H₆ → [Hf with 4 C₂H₅] + HF. With 3 C₂H₅, a form with a ligand on a neighbouring atom may lie lower. With 4 C₂H₅, a form with a ligand on a neighbouring atom may lie lower. Its own record lists a doubt.", "r²SCAN+rVV10": 3.1, "HSE06-D3(BJ)": 2.9, "rev-vdW-DF2": 2.98, "ωB97M-V": 3.08}, {"member": "H", "note": "[Hf with 3 H] + H₂ → [Hf with 4 H] + HF. With 3 H, a form with a ligand on a neighbouring atom may lie lower. With 3 H, 2 H lie under the surface, and no way there was calculated. So that state's energy isn't that of binding on top. With 3 H, 1 of the surface's own F has gone to a new site, and that state's energy includes this, on which the methods can differ much. With 4 H, a form with a ligand on a neighbouring atom may lie lower. With 4 H, 2 H lie under the surface, and no way there was calculated. So that state's energy isn't that of binding on top. With 4 H, 1 of the surface's own F has gone to a new site, and that state's energy includes this, on which the methods can differ much. Its own record lists a doubt.", "r²SCAN+rVV10": 1.9, "HSE06-D3(BJ)": 1.59, "rev-vdW-DF2": 1.72, "RPBE": 1.43, "ωB97M-V": 1.83}, {"member": "HCOO", "note": "[Hf with 3 HCOO] + HCOOH → [Hf with 4 HCOO] + HF. Its own record lists a doubt.", "r²SCAN+rVV10": 0.05, "HSE06-D3(BJ)": 0.11, "rev-vdW-DF2": 0.15, "RPBE": 0.64, "ωB97M-V": 0.0}, {"member": "I", "note": "[Hf with 3 I] + HI → [Hf with 4 I] + HF. By a learned potential, the surface with 4 I on its Hf atom and 4 F fewer is metastable by about 0.6 eV. Its own record lists a doubt.", "r²SCAN+rVV10": 1.16, "HSE06-D3(BJ)": 0.79, "rev-vdW-DF2": 1.02, "RPBE": 0.99, "ωB97M-V": 1.1}, {"member": "NMe₂", "note": "[Hf with 3 NMe₂] + HNMe₂ → [Hf with 4 NMe₂] + HF. With 4 NMe₂, the Hf atom has moved 4.4 Å from its site, and is already partly removed. NMe₂ is dimethylamide. By a learned potential, the surface with 3 NMe₂ on its Hf atom and 3 F fewer is metastable by about 0.5 eV. Its own record lists a doubt.", "r²SCAN+rVV10": 2.2, "HSE06-D3(BJ)": 1.71, "rev-vdW-DF2": 1.68, "RPBE": 0.78, "ωB97M-V": 2.19}, {"member": "OCH₃", "note": "[Hf with 3 OCH₃] + CH₃OH → [Hf with 4 OCH₃] + HF. By a learned potential, the surface with 4 OCH₃ on its Hf atom and 4 F fewer is metastable by about 0.3 eV. Its own record lists a doubt.", "r²SCAN+rVV10": 0.5, "HSE06-D3(BJ)": 0.5, "rev-vdW-DF2": 0.51, "RPBE": 1.05, "ωB97M-V": 0.47}, {"member": "acac", "note": "[Hf with 3 acac] + Hacac → [Hf with 4 acac] + HF. With 3 acac, 2 of the surface's own F have gone to new sites, and that state's energy includes this, on which the methods can differ much. With 4 acac, the Hf atom has moved 3.8 Å from its site, and is already partly removed. acac is acetylacetonate. By a learned potential, the surface with 3 acac on its Hf atom and 3 F fewer is metastable by about 0.4 eV. Its own record lists a doubt.", "r²SCAN+rVV10": 0.77, "HSE06-D3(BJ)": 0.66, "rev-vdW-DF2": 0.64, "RPBE": 0.97, "ωB97M-V": 0.79}, {"member": "hfac", "note": "[Hf with 3 hfac] + Hhfac → [Hf with 4 hfac] + HF. With 3 hfac, the Hf atom has moved 2.2 Å from its site. With 4 hfac, the Hf atom has moved 3.2 Å from its site, and is already partly removed. hfac is hexafluoroacetylacetonate. By a learned potential, the surface with 3 hfac on its Hf atom and 3 F fewer is metastable by about 0.8 eV. Its own record lists a doubt.", "r²SCAN+rVV10": 0.3, "HSE06-D3(BJ)": 0.38, "rev-vdW-DF2": 0.3, "RPBE": 0.54, "ωB97M-V": 0.27}]}, {"quantity": "the energy for the atom to leave with its ligands, in eV", "methods_and_checks": ["A model of a step in thermal atomic layer etching. Materials and reagents are varied systematically, so this pair needn't be a known or workable etch. Each value is the energy of its equation's right side less the left, so a large positive one is a very unfavourable step. What isn't in square brackets is a gas. Each gas is the one written molecule, though some would condense or form dimers, as those of Al and Ga do strongly. Plane-wave PAW DFT, with no zero-point terms. Learned potentials proposed the structures, r²SCAN+rVV10 converged them, and any other method is a single point on those. RPBE has no dispersion term, so can put a state that dispersion binds, as it does a large adsorbed molecule, far too high. This sort missed our check against the temperatures at which chlorosilanes and TiCl₄ begin to etch fluoride powders, which tests only an order. Over 17 cases, the energy of an atom's whole removal from one flat face in r²SCAN+rVV10 put 28 of 38 like pairs (74%) in the measured order, where the mark was 75% and chance gives 50%. Those cases rest on seven slabs, and no other ligand or sort of surface was tested. With two or more ligands on the atom, one search alone can miss a far lower form. "], "members": [{"member": "Br", "note": "[Hf with 4 Br] → [vacancy] + HfBr₄. By a learned potential, the surface with 4 Br on its Hf atom and 4 F fewer is metastable by about 0.7 eV. Its own record lists a doubt.", "r²SCAN+rVV10": 1.94, "HSE06-D3(BJ)": 1.94, "rev-vdW-DF2": 1.3, "ωB97M-V": 2.09}, {"member": "CH₃", "note": "[Hf with 4 CH₃] → [vacancy] + Hf(CH₃)₄. With 4 CH₃, a form with a ligand on a neighbouring atom may lie lower. Its own record lists a doubt.", "r²SCAN+rVV10": 2.16, "HSE06-D3(BJ)": 1.97, "rev-vdW-DF2": 1.47, "ωB97M-V": 2.23}, {"member": "Cl", "note": "[Hf with 4 Cl] → [vacancy] + HfCl₄. By a learned potential, the surface with 4 Cl on its Hf atom and 4 F fewer is metastable by about 0.6 eV. Its own record lists a doubt.", "r²SCAN+rVV10": 2.08, "HSE06-D3(BJ)": 1.97, "rev-vdW-DF2": 1.45, "ωB97M-V": 2.2}, {"member": "C₂H₅", "note": "[Hf with 4 C₂H₅] → [vacancy] + Hf(C₂H₅)₄. With 4 C₂H₅, a form with a ligand on a neighbouring atom may lie lower. Its own record lists a doubt.", "r²SCAN+rVV10": 2.37, "HSE06-D3(BJ)": 2.16, "rev-vdW-DF2": 1.61, "ωB97M-V": 2.46}, {"member": "H", "note": "[Hf with 4 H] → [vacancy] + HfH₄. With 4 H, a form with a ligand on a neighbouring atom may lie lower. With 4 H, 2 H lie under the surface, and no way there was calculated. So that state's energy isn't that of binding on top. With 4 H, 1 of the surface's own F has gone to a new site, and that state's energy includes this, on which the methods can differ much. Its own record lists a doubt.", "r²SCAN+rVV10": 4.36, "HSE06-D3(BJ)": 4.57, "rev-vdW-DF2": 4.14, "RPBE": 3.38, "ωB97M-V": 4.2}, {"member": "HCOO", "note": "[Hf with 4 HCOO] → [vacancy] + Hf(HCOO)₄. Its own record lists a doubt.", "r²SCAN+rVV10": 4.19, "HSE06-D3(BJ)": 3.94, "rev-vdW-DF2": 3.36, "ωB97M-V": 4.36}, {"member": "I", "note": "[Hf with 4 I] → [vacancy] + HfI₄. By a learned potential, the surface with 4 I on its Hf atom and 4 F fewer is metastable by about 0.6 eV. Its own record lists a doubt.", "r²SCAN+rVV10": 1.76, "HSE06-D3(BJ)": 1.95, "rev-vdW-DF2": 1.15, "RPBE": -1.09, "ωB97M-V": 1.99}, {"member": "NMe₂", "note": "[Hf with 4 NMe₂] → [vacancy] + Hf(NMe₂)₄. With 4 NMe₂, the Hf atom has moved 4.4 Å from its site, and is already partly removed. By a learned potential, the surface with 4 NMe₂ on its Hf atom and 4 F fewer is metastable by about 0.3 eV. Its own record lists a doubt.", "r²SCAN+rVV10": 2.55, "HSE06-D3(BJ)": 2.56, "rev-vdW-DF2": 2.06, "RPBE": 0.06, "ωB97M-V": 2.61}, {"member": "OCH₃", "note": "[Hf with 4 OCH₃] → [vacancy] + Hf(OCH₃)₄. By a learned potential, the surface with 4 OCH₃ on its Hf atom and 4 F fewer is metastable by about 0.3 eV. Its own record lists a doubt.", "r²SCAN+rVV10": 3.97, "HSE06-D3(BJ)": 3.64, "rev-vdW-DF2": 3.17, "ωB97M-V": 4.02}, {"member": "acac", "note": "[Hf with 4 acac] → [vacancy] + Hf(acac)₄. With 4 acac, the Hf atom has moved 3.8 Å from its site, and is already partly removed. Its own record lists a doubt.", "r²SCAN+rVV10": 2.98, "HSE06-D3(BJ)": 2.92, "rev-vdW-DF2": 2.28, "ωB97M-V": 3.08}, {"member": "hfac", "note": "[Hf with 4 hfac] → [vacancy] + Hf(hfac)₄. With 4 hfac, the Hf atom has moved 3.2 Å from its site, and is already partly removed. By a learned potential, the surface with 4 hfac on its Hf atom and 4 F fewer is metastable by about 0.3 eV. Its own record lists a doubt.", "r²SCAN+rVV10": 2.2, "HSE06-D3(BJ)": 1.42, "rev-vdW-DF2": 1.18, "RPBE": -2.42, "ωB97M-V": 2.18}]}, {"quantity": "the energy of the whole removal from this site, in eV", "methods_and_checks": ["A model of a step in thermal atomic layer etching. Materials and reagents are varied systematically, so this pair needn't be a known or workable etch. Each value is the energy of its equation's right side less the left, so a large positive one is a very unfavourable step. What isn't in square brackets is a gas. Each gas is the one written molecule, though some would condense or form dimers, as those of Al and Ga do strongly. Plane-wave PAW DFT, with no zero-point terms. Learned potentials proposed the structures, r²SCAN+rVV10 converged them, and any other method is a single point on those. RPBE has no dispersion term, so can put a state that dispersion binds, as it does a large adsorbed molecule, far too high. This sort missed our check against the temperatures at which chlorosilanes and TiCl₄ begin to etch fluoride powders, which tests only an order. Over 17 cases, the energy of an atom's whole removal from one flat face in r²SCAN+rVV10 put 28 of 38 like pairs (74%) in the measured order, where the mark was 75% and chance gives 50%. Those cases rest on seven slabs, and no other ligand or sort of surface was tested. With two or more ligands on the atom, one search alone can miss a far lower form. "], "members": [{"member": "Br", "note": "[surface] + 4 HBr → [vacancy] + HfBr₄ + 4 HF. Its own record lists a doubt.", "r²SCAN+rVV10": 3.75, "HSE06-D3(BJ)": 3.13, "rev-vdW-DF2": 3.1, "RPBE": 1.64, "ωB97M-V": 3.82}, {"member": "CH₃", "note": "[surface] + 4 CH₄ → [vacancy] + Hf(CH₃)₄ + 4 HF. Its own record lists a doubt.", "r²SCAN+rVV10": 12.85, "HSE06-D3(BJ)": 12.07, "rev-vdW-DF2": 11.85, "RPBE": 10.27, "ωB97M-V": 12.63}, {"member": "Cl", "note": "[surface] + 4 HCl → [vacancy] + HfCl₄ + 4 HF. Its own record lists a doubt.", "r²SCAN+rVV10": 3.76, "HSE06-D3(BJ)": 3.22, "rev-vdW-DF2": 3.06, "RPBE": 1.61, "ωB97M-V": 3.81}, {"member": "C₂H₅", "note": "[surface] + 4 C₂H₆ → [vacancy] + Hf(C₂H₅)₄ + 4 HF. Its own record lists a doubt.", "r²SCAN+rVV10": 13.15, "HSE06-D3(BJ)": 12.41, "rev-vdW-DF2": 12.12, "RPBE": 10.85, "ωB97M-V": 13.0}, {"member": "H", "note": "[surface] + 4 H₂ → [vacancy] + HfH₄ + 4 HF. Its own record lists a doubt.", "r²SCAN+rVV10": 12.62, "HSE06-D3(BJ)": 11.53, "rev-vdW-DF2": 11.64, "RPBE": 9.65, "ωB97M-V": 12.07}, {"member": "HCOO", "note": "[surface] + 4 HCOOH → [vacancy] + Hf(HCOO)₄ + 4 HF. Its own record lists a doubt.", "r²SCAN+rVV10": 3.59, "HSE06-D3(BJ)": 3.46, "rev-vdW-DF2": 3.14, "RPBE": 2.42, "ωB97M-V": 3.54}, {"member": "I", "note": "[surface] + 4 HI → [vacancy] + HfI₄ + 4 HF. Its own record lists a doubt.", "r²SCAN+rVV10": 4.3, "HSE06-D3(BJ)": 3.55, "rev-vdW-DF2": 3.66, "RPBE": 2.19, "ωB97M-V": 4.42}, {"member": "NMe₂", "note": "[surface] + 4 HNMe₂ → [vacancy] + Hf(NMe₂)₄ + 4 HF. Its own record lists a doubt.", "r²SCAN+rVV10": 7.77, "HSE06-D3(BJ)": 7.23, "rev-vdW-DF2": 6.79, "RPBE": 5.92, "ωB97M-V": 7.77}, {"member": "OCH₃", "note": "[surface] + 4 CH₃OH → [vacancy] + Hf(OCH₃)₄ + 4 HF. Its own record lists a doubt.", "r²SCAN+rVV10": 4.88, "HSE06-D3(BJ)": 4.43, "rev-vdW-DF2": 4.0, "RPBE": 2.81, "ωB97M-V": 4.83}, {"member": "acac", "note": "[surface] + 4 Hacac → [vacancy] + Hf(acac)₄ + 4 HF. Its own record lists a doubt.", "r²SCAN+rVV10": 2.95, "HSE06-D3(BJ)": 2.78, "rev-vdW-DF2": 2.58, "RPBE": 2.6, "ωB97M-V": 2.61}, {"member": "hfac", "note": "[surface] + 4 Hhfac → [vacancy] + Hf(hfac)₄ + 4 HF. Its own record lists a doubt.", "r²SCAN+rVV10": 2.27, "HSE06-D3(BJ)": 2.2, "rev-vdW-DF2": 1.93, "RPBE": 2.02, "ωB97M-V": 2.08}], "agreement": {"margin": 0.03, "all methods but RPBE": {"on_each_member's_sign": {"agree": 11, "disagree": 0}, "on_each_pair's_order": {"agree": 52, "disagree": 3}}, "all methods": {"on_each_member's_sign": {"agree": 11, "disagree": 0}, "on_each_pair's_order": {"agree": 45, "disagree": 10}}, "HSE06-D3(BJ) against r²SCAN+rVV10": {"on_each_member's_sign": {"agree": 11, "disagree": 0}, "on_each_pair's_order": {"agree": 52, "disagree": 2, "too_close_to_tell": 1}, "mean_difference": -0.535, "mean_absolute_difference_as_percent_of_the_mean_size": 8.2, "mean_absolute_difference_in_changes_between_members_as_percent_of_their_mean_size": 7.8}, "rev-vdW-DF2 against r²SCAN+rVV10": {"on_each_member's_sign": {"agree": 11, "disagree": 0}, "on_each_pair's_order": {"agree": 52, "disagree": 2, "too_close_to_tell": 1}, "mean_difference": -0.729, "mean_absolute_difference_as_percent_of_the_mean_size": 11.2, "mean_absolute_difference_in_changes_between_members_as_percent_of_their_mean_size": 6.5}, "ωB97M-V against r²SCAN+rVV10": {"on_each_member's_sign": {"agree": 11, "disagree": 0}, "on_each_pair's_order": {"agree": 54, "disagree": 0, "too_close_to_tell": 1}, "mean_difference": -0.119, "mean_absolute_difference_as_percent_of_the_mean_size": 2.5, "mean_absolute_difference_in_changes_between_members_as_percent_of_their_mean_size": 4.8}, "RPBE against r²SCAN+rVV10": {"on_each_member's_sign": {"agree": 11, "disagree": 0}, "on_each_pair's_order": {"agree": 45, "disagree": 9, "too_close_to_tell": 1}, "mean_difference": -1.81, "mean_absolute_difference_as_percent_of_the_mean_size": 27.7, "mean_absolute_difference_in_changes_between_members_as_percent_of_their_mean_size": 20.4}}}]}